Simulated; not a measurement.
{"formula": "LaSeF", "space_group": "Pnma", "property": "band gap under pressure", "method": {"name": "r²SCAN+rVV10, from cells of slightly less and more volume with the shape and atoms relaxed, at 0 K", "program": "dft", "known_error": "In our tests of r²SCAN on nine mostly stiff crystals without moments, the gap's dE/d ln V was on average 1.0 eV from the measured one and its dE/dP 7 meV per GPa, though a soft crystal's error per GPa can be many times that."}, "notes": ["The remaining notes are on the crystal's structure and ground state.", "The gap in r²SCAN+rVV10 is typically 20 to 30% too narrow, by our tests."], "caution": "Some of these results are doubtful; see the notes after them.", "values": {"gap_slope_with_pressure_meV_per_GPa": 18.0, "gap_slope_with_log_volume_eV": -1.12, "least_direct_gap_slope_with_log_volume_eV": null, "hydrostatic_bulk_modulus_GPa": 62.2}, "structure": {"cell": {"a": 10.549, "b": 4.332, "c": 6.597}, "sites": [["La", "4c", 0.087, 0.25, 0.2321], ["Se", "4c", 0.3419, 0.25, 0.0385], ["F", "4c", 0.4538, 0.25, 0.5762]], "relaxed_in": "r²SCAN+rVV10", "starting_structure": "a guess, made by putting other elements into another crystal's structure, and relaxing or resizing it with learned potentials"}, "ground_state": {"method": "r²SCAN+rVV10", "program": "dft", "energy_above_hull_meV_per_atom": 104, "band_gap_eV": 3.35, "magnetic_order": "none"}, "notes_on_the_results": {"notes": ["With 2% less and more volume (steps of 0.02 in ln V), and the shape and atoms relaxed, the pressure changes by +1.27 and −1.22 GPa, which is a bulk modulus of 62.2 GPa. Each 1% of volume changes a by 0.03%, b by 0.34% and c by 0.63%.", "The r²SCAN+rVV10 gap changes by +20 meV when squeezed and by −25 meV when stretched, so dE/d ln V is −1.12 eV and dE/dP is 18.0 meV per GPa.", "The least direct gap changes by +6 meV when squeezed and by −20 meV when stretched. Those make no single slope. The squeezed side alone gives a dE/d ln V of −0.29 eV and the stretched side −1.00, and neither counts as a result.", "The remaining notes are on the crystal's structure and ground state.", "The crystal lies 104 meV per atom above another structure of this formula, one from the Materials Project in space group P6_3/mmc."]}, "run_times": {"this_property": ["r²SCAN+rVV10 relaxation in a fixed cell, 8 runs (12 atoms, 126 k-points): from 7 s (4 steps) to 29 s (5 steps) on 16 vCPUs, summing to 2.1 min.", "r²SCAN+rVV10 single point with band energies, 3 runs (12 atoms, 36 k-points, bands at 43 k-points): 4 to 6 s each on 16 vCPUs, summing to 14 s.", "Together these used 37 vCPU-minutes."]}}